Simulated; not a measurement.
{"formula": "Ca5Ag2Ge", "space_group": "I4/mcm", "property": "orbital make-up of the electronic states", "method": {"name": "r²SCAN, with Löwdin's projections of the states", "program": "our DFT code", "known_error": "In our tests on 61 crystals, our DFT code and VASP agreed within 0.05 eV on a centre and 1 point on a share nine times in ten, but another choice of orbitals often changes a share by 10 to 60% of itself, and typically moves a centre by 0.1 eV, or by 0.3 for an early metal's d and 0.7 for a metal's p."}, "notes": ["Our DFT code projects the states on free atoms' orbitals, made orthogonal by Löwdin's method, and our own script averages over energy, so counts and shares are approximate.", "A shell's centre is the mean energy of the middle 80% of its filled states, over all its element's atoms, and its marks are the means around their 10% and 90% points. Its count includes its share of the bonds, so a formally empty shell has one too.", "Energies are from the Fermi level, and states are counted down to −12 eV, or −17 for Ge 4s and Ge 4p. A shell may have gaps between its marks, so its centre is a mean and needn't be a level. Weight in a distant band can pull a mark far out, and the centre too.", "Densities of states are of both spins, and are converged to about 5%, except beside narrow peaks and in dips. Those at the Fermi level are averaged over about 0.1 eV, so beside a steep edge they take in its tail.", "The rest of the states lies in shells that aren't named, such as most elements' outer s, or in no orbital, as between the atoms. Most metals' empty p shells aren't projected on, so their neighbours' counts and shares take in part of that weight.", "The empty d shell of Ca is projected on for the shares, and not for the counts.", "The d shell of Ca is wide enough to take in part of the neighbours' states, so its weight at the Fermi level can be too high."], "values": {"filled_shells": {"Ag 4d": {"electrons_per_atom": 9.9, "centre_eV": -5.15, "lower_mark_eV": -5.7, "upper_mark_eV": -4.7}, "Ge 4s": {"electrons_per_atom": 1.8, "centre_eV": -7.9, "lower_mark_eV": -8.0, "upper_mark_eV": -5.5}, "Ge 4p": {"electrons_per_atom": 4.3, "centre_eV": -1.61, "lower_mark_eV": -2.6, "upper_mark_eV": -0.5}}, "states_at_the_fermi_level_per_eV_per_atom": 0.4, "mean_states_per_eV_per_atom_in_ranges_from_the_fermi_level": {"−1.5 to 0 eV": 0.5, "−0.3 to 0 eV": 0.7, "0 to 0.3 eV": 0.37, "0 to 1.5 eV": 0.74}, "shares_at_the_fermi_level_percent": {"Ca 3d": 52, "Ge 4p": 11, "Ag 4d": 1, "the rest": 35}, "states_at_the_fermi_level_per_eV_per_atom_of_its_element": {"Ca 3d": 0.33, "Ag 4d": 0.022, "Ge 4s": 0.013, "Ge 4p": 0.37}}, "structure": {"cell": {"a": 7.835, "c": 14.911}, "sites": [["Ca", "4c", 0, 0, 0], ["Ca", "16l", 0.1759, 0.6759, 0.1481], ["Ag", "8h", 0.3784, 0.8784, 0], ["Ge", "4a", 0, 0, 0.25]], "relaxed_in": "r²SCAN", "starting_structure": "a calculated one from the Alexandria database"}, "ground_state": {"method": "r²SCAN", "program": "our DFT code", "energy_above_hull_meV_per_atom": 48, "magnetic_order": "none"}, "notes_on_the_results": {"notes": ["Within 1.5 eV of the Fermi level the density of states, per eV and atom and averaged over about 0.1 eV, is highest (1.15) at the upper end of that range. Within 1.5 eV of the Fermi level it is lowest (0.13) at −1.10 eV."]}, "run_times": {"this_property": ["Our DFT code, r²SCAN single point with density of states, 2 runs (16 atoms, 5×5×5 k-mesh, 10×10×10 k-mesh for the density of states): 65 to 71 s each on 16 vCPUs (Intel Xeon).", "Of these, the runs added for the analysis of the shells (methods run: r²SCAN) used 17 vCPU-minutes.", "Of these, the runs added for the analysis of the Fermi level (methods run: r²SCAN) used 19 vCPU-minutes.", "A calculation may also rest on runs that weren't added for it."]}}